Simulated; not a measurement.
{"material": "amorphous B₆₂H₃₈ at 1.888 g/cm³", "family": "covalent amorphous films", "design": {"base": "B", "second": "H", "second_percent": 38, "third": null, "third_percent": 0, "fourth": null, "fourth_percent": 0, "packing": 97}, "nominal_atomic_percent": {"B": 62.0, "H": 38.0}, "method": "One cell of this glass, which learned potentials quenched from the melt and DFT then relaxed. One cell's values scatter about the glass's. Springs hindered gas molecules from forming while it was hot, and where there is Si they also hinder any O from bonding to C or H. The density is an input. So fast a quench leaves far more dangling bonds than a real film has, and the composition may really crystallise or unmix. VASP then calculated the cells in r²SCAN+rVV10 at one k-point, without spin. A cell counts as relaxed if no force is over 0.15 eV/Å. A learned potential proposes how the ions follow a strain or a field, and directions in which it slides are pinned. That can leave one cell's modulus a fifth too high. The moduli are Voigt's averages, an upper bound. Neighbours are counted within 0.4 Å of the sum of their covalent radii but not across four-membered rings, and their means are over the atoms other than hydrogen. The mean bond length averages each kind of bond's median, and leaves out bonds to hydrogen. The formation energy is from the elements' crystals and molecules, whose runs had their own cutoff and k-meshes, with no correction. The electrons' responses are plain r²SCAN's. The spectrum is of independent electrons on a finer mesh, with the empty bands raised by HSE06's shift. The index is at 633 nm, from ε∞ in a finite field, with that spectrum's dispersion. A defect's absorption can pull a cell's index below √ε∞.", "check_against_measurements": {"summary": "Against measurements on deposited films, at their measured densities, this method's mean error, and its root-mean-square error in a change, were: Young's modulus 15% high and 31% (9 cases, and 4 with no value); index 31% high and 76% (10 cases, and 7 with no value); dielectric constant κ 4% low and 23% (13 cases, and 1 with no value). Over amorphous materials of all sorts, they were 1% high and 2% for 50 bond lengths, and 1% high and 13% for 53 coordination numbers. The index did no better than predicting no change. No formation energy or thermal conductivity was compared.", "properties": {"Young's modulus": {"bar": "missed, with an error in a change of 31%, against a bar of 22% and 143% for predicting no change", "least_change_taken_as_resolved": "37%"}, "dielectric constant κ": {"bar": "missed, with an error in a change of 23%, against a bar of 15% and 40% for predicting no change", "least_change_taken_as_resolved": "27%"}, "mean bond length": {"bar": "missed, with an error in a change of 2.7% among films, against a bar of 2% and 22% for predicting no change", "least_change_taken_as_resolved": "4%"}, "mean coordination number": {"bar": "missed, with an error in a change of 13% (15% among films), against a bar of 10% and 69% for predicting no change", "least_change_taken_as_resolved": "17%"}}, "failed": {"refractive index": "an error in a change of 76%, against a bar of 3.5% and 18% for predicting no change"}}, "atoms_in_the_cell": {"B": 84, "H": 52}, "density_g_per_cm3": 1.888, "youngs_modulus_gpa": 206.212, "mean_coordination": 6.155, "mean_bond_length_angstrom": 1.757, "formation_energy_ev_per_atom": 0.063, "pressure_gpa": 13.867, "bulk_modulus_gpa": 126.413, "shear_modulus_gpa": 83.954, "failures": [], "structure_from_the_learned_potential": {"cubic_cell_side_angstrom": 9.453, "positions_angstrom": {"B": [[0.151, 5.086, 9.087], [1.984, 4.669, 4.361], [9.021, 3.425, 8.993], [5.927, 9.281, 3.762], [4.604, 9.175, 7.929], [7.339, 0.649, 1.254], [3.824, 5.862, 2.329], [2.4, 4.899, 2.645], [8.545, 1.315, 5.39], [8.9, 1.39, 1.954], [7.678, 2.497, 8.294], [8.186, 6.237, 9.184], [0.817, 0.304, 1.463], [3.726, 0.894, 8.913], [6.019, 1.529, 4.085], [8.091, 7.217, 2.648], [3.123, 2.011, 4.463], [3.035, 6.613, 7.458], [4.116, 7.765, 6.602], [6.879, 1.715, 5.555], [5.861, 0.351, 5.417], [2.676, 7.186, 9.024], [3.492, 4.472, 1.287], [0.262, 4.611, 7.351], [0.124, 7.594, 3.573], [3.566, 8.694, 9.443], [1.384, 8.444, 8.933], [0.099, 6.253, 7.92], [4.748, 2.618, 3.762], [8.718, 0.681, 3.779], [7.194, 0.79, 2.944], [7.996, 6.944, 7.494], [6.639, 6.227, 8.203], [1.703, 9.192, 5.577], [8.604, 8.383, 6.829], [3.328, 3.732, 5.095], [8.534, 8.856, 5.023], [2.149, 7.588, 6.231], [8.819, 3.071, 7.19], [1.041, 0.564, 8.279], [8.93, 0.558, 0.471], [0.675, 9.096, 4.283], [0.192, 7.365, 1.917], [7.069, 3.419, 6.965], [5.047, 4.82, 1.782], [7.377, 3.358, 0.273], [7.031, 8.279, 1.717], [5.158, 5.52, 3.362], [1.46, 7.196, 7.801], [0.108, 8.428, 0.553], [2.212, 0.446, 0.011], [1.786, 3.037, 4.648], [1.245, 8.593, 2.716], [7.11, 5.652, 6.592], [4.519, 3.123, 1.954], [6.804, 8.439, 4.995], [8.323, 4.335, 6.175], [0.796, 0.833, 3.032], [1.253, 3.697, 3.163], [8.282, 4.703, 0.589], [5.986, 4.769, 7.66], [3.04, 0.815, 5.605], [3.744, 1.255, 7.199], [8.284, 7.347, 0.953], [2.344, 1.667, 8.243], [6.614, 4.893, 9.375], [6.222, 3.355, 8.511], [7.815, 8.805, 0.278], [8.818, 5.899, 6.444], [3.494, 1.865, 2.787], [5.708, 3.927, 3.037], [7.591, 8.652, 3.517], [7.71, 2.048, 4.109], [1.566, 1.034, 6.73], [7.458, 0.179, 6.12], [0.836, 8.748, 7.127], [2.488, 3.148, 1.959], [3.269, 8.602, 5.299], [3.568, 5.332, 4.091], [4.432, 0.03, 6.178], [1.877, 2.082, 3.267], [4.922, 4.253, 4.49], [4.229, 7.501, 8.324], [0.326, 2.04, 6.207]], "H": [[7.083, 2.862, 1.268], [1.707, 6.796, 5.491], [8.11, 3.078, 3.754], [9.368, 1.046, 8.755], [4.953, 7.105, 6.099], [4.048, 8.611, 1.071], [6.336, 2.715, 6.17], [7.656, 6.212, 3.088], [3.421, 6.313, 4.719], [5.236, 2.765, 8.662], [3.75, 0.807, 2.333], [2.218, 2.827, 8.403], [5.751, 9.332, 8.16], [8.464, 4.169, 5.02], [8.475, 4.784, 1.744], [0.902, 3.03, 5.539], [1.609, 5.671, 2.235], [1.287, 5.385, 4.952], [3.162, 5.473, 7.2], [6.497, 5.895, 5.635], [5.829, 6.418, 3.681], [5.424, 6.945, 8.585], [5.032, 2.427, 1.168], [5.003, 8.813, 3.212], [5.796, 5.323, 0.839], [8.957, 2.551, 1.949], [0.842, 6.448, 1.602], [2.387, 8.296, 2.641], [3.258, 4.58, 0.137], [7.685, 9.349, 7.32], [7.146, 8.722, 8.783], [3.45, 3.809, 6.269], [1.956, 0.932, 1.143], [4.442, 1.515, 0.129], [5.544, 4.361, 5.455], [5.908, 7.951, 1.592], [3.686, 6.992, 2.062], [6.857, 3.779, 2.953], [2.495, 6.489, 0.48], [1.14, 5.163, 0.263], [0.477, 6.641, 4.136], [0.448, 2.837, 0.038], [4.85, 4.849, 7.38], [7.504, 1.348, 8.318], [1.954, 2.901, 0.938], [3.527, 8.204, 4.226], [1.387, 4.399, 7.055], [6.411, 1.148, 0.738], [6.489, 7.373, 5.31], [0.136, 3.916, 2.897], [4.374, 2.243, 7.068], [9.204, 6.379, 5.461]]}}, "structure_relaxed_by_dft": {"cubic_cell_side_angstrom": 9.453, "positions_angstrom": {"B": [[0.153, 5.009, 9.089], [1.91, 4.728, 4.309], [8.99, 3.354, 9.037], [5.898, 9.303, 3.708], [4.715, 9.223, 7.936], [7.311, 0.625, 1.2], [3.757, 5.904, 2.349], [2.408, 4.887, 2.628], [8.555, 1.325, 5.333], [8.831, 1.382, 1.97], [7.678, 2.447, 8.31], [8.217, 6.187, 9.185], [0.836, 0.293, 1.453], [3.769, 0.926, 8.917], [6.003, 1.553, 4.068], [8.095, 7.17, 2.69], [3.134, 2.065, 4.481], [3.056, 6.663, 7.463], [4.156, 7.794, 6.596], [6.889, 1.724, 5.545], [5.853, 0.357, 5.389], [2.686, 7.287, 9.056], [3.449, 4.547, 1.245], [0.27, 4.587, 7.329], [0.139, 7.6, 3.652], [3.761, 8.741, 0.001], [1.313, 8.423, 8.897], [0.117, 6.198, 7.927], [4.729, 2.654, 3.747], [8.683, 0.687, 3.719], [7.165, 0.841, 2.878], [8.0, 6.909, 7.523], [6.628, 6.196, 8.204], [1.692, 9.209, 5.62], [8.551, 8.393, 6.915], [3.288, 3.804, 5.107], [8.529, 8.794, 4.846], [2.139, 7.599, 6.235], [8.823, 3.074, 7.222], [1.088, 0.54, 8.286], [8.934, 0.526, 0.476], [0.702, 9.117, 4.292], [0.215, 7.358, 1.989], [7.062, 3.401, 6.993], [5.008, 4.864, 1.769], [7.353, 3.298, 0.308], [7.054, 8.172, 1.71], [5.118, 5.572, 3.391], [1.472, 7.172, 7.815], [0.133, 8.4, 0.576], [2.288, 0.344, 9.44], [1.742, 3.085, 4.629], [1.258, 8.593, 2.709], [7.103, 5.629, 6.596], [4.474, 3.166, 1.942], [6.785, 8.42, 4.933], [8.317, 4.323, 6.191], [0.806, 0.831, 3.002], [1.246, 3.702, 3.098], [8.28, 4.637, 0.598], [5.959, 4.735, 7.67], [3.011, 0.891, 5.693], [3.873, 1.304, 7.226], [8.365, 7.258, 0.975], [2.394, 1.645, 8.183], [6.62, 4.837, 9.37], [6.2, 3.302, 8.52], [7.85, 8.731, 0.303], [8.807, 5.873, 6.438], [3.508, 1.886, 2.782], [5.67, 3.98, 3.056], [7.506, 8.691, 3.439], [7.7, 2.075, 4.079], [1.474, 1.024, 6.74], [7.489, 0.131, 6.049], [0.8, 8.728, 7.122], [2.513, 3.135, 1.919], [3.257, 8.635, 5.325], [3.534, 5.368, 4.124], [4.432, 0.055, 6.189], [1.888, 2.075, 3.242], [4.886, 4.276, 4.523], [4.236, 7.551, 8.312], [0.253, 2.023, 6.243]], "H": [[6.98, 2.82, 1.298], [1.713, 6.819, 5.488], [8.095, 3.102, 3.713], [9.41, 1.055, 8.817], [4.977, 7.113, 6.092], [4.293, 8.66, 1.057], [6.293, 2.665, 6.214], [7.682, 6.186, 3.203], [3.379, 6.337, 4.758], [5.213, 2.717, 8.67], [3.786, 0.845, 2.3], [2.216, 2.797, 8.384], [5.864, 9.359, 8.15], [8.45, 4.12, 5.039], [8.437, 4.758, 1.762], [0.884, 3.021, 5.509], [1.44, 5.709, 2.275], [1.229, 5.402, 4.968], [3.219, 5.523, 7.216], [6.471, 5.874, 5.649], [5.769, 6.499, 3.673], [5.485, 6.937, 8.57], [5.058, 2.536, 1.158], [4.983, 8.851, 3.135], [5.826, 5.354, 0.865], [8.922, 2.534, 1.943], [0.939, 6.371, 1.682], [2.409, 8.355, 2.607], [3.207, 4.637, 0.091], [7.61, 9.329, 7.267], [7.248, 8.653, 8.764], [3.348, 3.876, 6.285], [1.979, 0.871, 1.112], [4.357, 1.599, 0.196], [5.504, 4.319, 5.499], [5.941, 7.801, 1.596], [3.628, 7.059, 2.176], [6.823, 3.865, 2.918], [2.54, 6.632, 0.563], [1.147, 5.071, 0.269], [0.567, 6.625, 4.13], [0.399, 2.746, 0.086], [4.818, 4.833, 7.398], [7.541, 1.288, 8.292], [2.008, 2.862, 0.893], [3.517, 8.247, 4.246], [1.39, 4.37, 7.016], [6.388, 1.059, 0.61], [6.533, 7.345, 5.258], [0.14, 3.895, 2.778], [4.497, 2.29, 7.062], [9.156, 6.414, 5.466]]}}, "run_times": ["melt and quenches on learned NEPs in LAMMPS, and an anneal on PET-MAD-S 1.6, 6 runs (134 to 138 atoms): 7,323 to 7,818 s each on 4 vCPUs (AMD EPYC).", "r²SCAN+rVV10 relaxation in VASP, 4 runs (134 to 136 atoms): 365 to 739 s each on 16 vCPUs (AMD EPYC, Intel Xeon).", "r²SCAN response to a field in VASP, 3 runs (134 atoms): 413 to 841 s each on 16 vCPUs (AMD EPYC, Intel Xeon).", "r²SCAN+rVV10 force constants in VASP, 3 runs (134 atoms): 504 to 697 s each on 16 vCPUs (AMD EPYC, Intel Xeon).", "r²SCAN+rVV10 elastic constants in VASP, 4 runs (134 to 136 atoms): 648 to 897 s each on 16 vCPUs (AMD EPYC).", "HSE06 levels in VASP, 3 runs (134 atoms): 47 to 48 s each on 16 vCPUs (AMD EPYC, Intel Xeon).", "r²SCAN optical spectrum in VASP, 3 runs (134 atoms): 174 to 191 s each on 16 vCPUs (AMD EPYC, Intel Xeon)."]}